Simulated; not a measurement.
{"formula": "SrSc2Ga4", "space_group": "Immm", "property": "optical response and colour of a metal", "method": {"name": "r²SCAN", "program": "dft", "known_error": "In our tests on 21 metals, its reflectance near 633 nm missed the measured one by 4 percentage points in the median, but by 19 to 28 in copper, TiN and AuAl₂, and in an earlier test by 38 in VN."}, "notes": ["The spectrum is that of independent particles, without local fields or spin–orbit coupling. The free electrons' damping isn't calculated, but taken as 0.1 eV. The transitions between bands are smeared by 0.1 eV, and their lifetimes, which would smooth peaks and dips, are left out.", "A reflectance is a flat surface's at normal incidence, and the colour is that of its mirror reflection in daylight. They and ε are means over polarisations. The film is free-standing and has that mean ε, and the sunlight is AM1.5G. The sphere is far smaller than the wavelength, and a value for a range is a mean over photon energy. The dip is the lowest clear local minimum from 390 to 750 nm, and its place is only rough.", "The lowest plasmon is taken as the first energy at which ε₁ rises through zero with an ε₂ under 2, or under 5 if that zero is sharp. The strongest peak of energy loss can lie far higher. Over 8 eV ε₁ often grazes zero, so the plasmon can be many eV wide, and another zero could have counted. Its energy hasn't been tested against measurement."], "structure": {"cell": {"a": 4.171, "b": 4.119, "c": 17.904}, "sites": [["Sr", "2a", 0, 0, 0], ["Sc", "4j", 0.5, 0, 0.3121], ["Ga", "4i", 0, 0, 0.426], ["Ga", "4j", 0.5, 0, 0.1551]], "relaxed_in": "r²SCAN", "starting_structure": "a calculated one from the Alexandria database"}, "values": {"unscreened_plasma_energy_of_free_electrons_eV": 2.98, "least_unscreened_plasma_energy_over_polarisations_eV": 2.02, "polarisation_of_plasmon_and_onset": "along a", "lowest_plasmon_eV": 13.28, "interband_onset_eV": null, "reflectance_percent": {"450 nm": 40, "550 nm": 41, "633 nm": 45, "650 nm": 46}, "permittivity_at_633_nm": {"ε1": 0.75, "ε2": 14}, "dip_in_reflectance": {"wavelength_nm": 520, "reflectance_percent": 40}, "interband_ε2": {"0.5 eV": 26, "0.75 eV": 20, "1 eV": 25, "1.25 eV": 28, "1.5 eV": 22, "2 eV": 14, "3 eV": 12, "5 eV": 9.1}, "colour_CIELAB": {"L*": 71, "a*": 4, "b*": 2, "C*": 4}, "sunlight_absorbed_by_an_opaque_piece_percent": 50, "daylight_through_a_10_nm_film_percent": 36, "width_of_hyperbolic_range_eV": 0.0, "absorption_of_a_small_sphere_in_water_um2_per_um3": {"400 to 700 nm": 17, "700 to 1350 nm": 6.6}, "mean_interband_ε2_from_800_to_2500_nm": 24}, "ground_state": {"method": "r²SCAN", "program": "dft", "energy_above_hull_meV_per_atom": 86, "magnetic_order": "none"}, "notes_on_the_results": {"notes": ["The free electrons' plasma energy is 2.98 eV (3.7 along a, 3.0 along b and 2.0 along c). The plasmon is given for light polarised along a, where the crystal conducts best. That polarisation's ε₁ first rises through zero at 1.07 eV, but with an ε₂ of 14 that is too damped to count as a plasmon. The lowest zero that is sharp, or has little loss, is the plasmon at 13.28 eV.", "Up to 8 eV, the mean ε₂ of the transitions between bands has a local peak of 28 at 1.2 eV. For light polarised along a, the ε₂ of the transitions between bands is already over 1 at 0.3 eV, the lowest energy that is looked at, so no onset is given. A clear window, in which it stays under 1 just above the plasmon, is looked for only where the plasmon lies under 5 eV.", "At 633 nm, by axis, ε is 2.8 + 8.0i along a, −1.5 + 13i along b and 0.85 + 21i along c. Depending on the polarisation, it reflects 33% along a, 49% along b and 53% along c, a contrast of 20 points.", "The absorption of a small sphere of it in water has no strong, clear peak between 0.5 and 5 eV, but rises to 57 μm² per μm³ by 5 eV. The sphere's plasmon needs ε₁ near −3.5 and a small ε₂.", "From 1.33 eV to 2.29 eV, ε₁ is negative for one polarisation and positive for another, and that is the widest of several such stretches. But to count as hyperbolic it has to be larger in size than ε₂ in both, and no such range is 0.05 eV wide. Within that stretch it comes nearest at 2.12 eV, where ε is 4.7 + 8.9i along a, −0.34 + 11i along b and −3.0 + 16i along c."]}, "run_times": {"this_property": ["r²SCAN single point with independent-particle optics (7 atoms, 432 k-points, 108-point k-mesh for the optics, 102 bands, k·p interpolation between the k-points): 68 s on 4 vCPUs (AMD EPYC)."]}}